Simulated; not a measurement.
{"formula": "BaNi9P5", "space_group": "P6_3/mmc", "property": "surface energy and work function", "of": {"face": "(0 0 0 1)", "termination": "half a plane of Ba, with P at 0.66 Å beneath it as cut"}, "method": {"name": "r²SCAN on a slab", "program": "dft", "known_error": "In our r²SCAN tests, work functions were 0.2 eV too low on average and up to 0.7 (37 faces of 16 crystals), and five elements' mean surface energies within 21% of measurement; compounds' are untested."}, "notes": ["The slab has no spin, so any moment that Ni would take up at the face is left out.", "The surface stress is rough: in our test on one face of a metal, it went from 0.8 to 1.9 N/m with the mesh and the thickness.", "The cut leaves half of one plane on each side, and a face that ends in a whole plane can have very different values.", "The cut breaks 16.6 Ni–P (2.34 Å), 8.3 Ba–P (3.34 Å) and 8.3 Ni–Ni (2.46 Å) bonds per nm², for the two new faces together.", "The slab is bare and stoichiometric. A learned potential (PET-OMat) chose its cut and starting positions, from which r²SCAN relaxed it. A reconstruction may have been missed, and no other thickness was tried."], "structure": {"cell": {"a": 6.469, "c": 10.806}, "sites": [["Ba", "2a", 0, 0, 0], ["Ni", "6h", 0.2033, 0.4066, 0.25], ["Ni", "12k", 0.4643, 0.9286, 0.6077], ["P", "4f", "1/3", "2/3", 0.0609], ["P", "6h", 0.8245, 0.649, 0.25]], "relaxed_in": "r²SCAN", "starting_structure": "a calculated one from the Materials Project", "slab": {"atoms": 60, "thickness_A": 10.8, "surface_cell": {"a": 6.47, "b": 11.21, "gamma": 90.0}}}, "values": {"surface_energy_J_per_m2": 1.44, "work_function_eV": 3.38, "tensile_surface_stress_averaged_over_directions_N_per_m": 0.4, "outer_atoms_move_out_from_slab_middle_A": {"Ba": -0.04}}, "ground_state": {"method": "r²SCAN", "program": "dft", "energy_above_hull_meV_per_atom": 0, "magnetic_order": "none"}, "notes_on_the_results": {"notes": ["Another cut of this face gives 1.47 J/m², as the mean of its two sides."]}, "run_times": {"this_property": ["The learned potential PET-OMat, first guess at the structure, which DFT may not use (30 atoms): 8 s on 4 vCPUs (AMD EPYC).", "The learned potential PET-OMat, screening and relaxations of candidate slabs, 4 runs: from 65 s (at most 112 atoms, 1 face) to 3.6 min (at most 152 atoms, 8 faces) on 16 vCPUs (Intel Xeon), summing to 7.8 min.", "r²SCAN relaxation in a fixed cell, 7 runs (cell with vacuum): from 32 s (30 atoms, 36 k-points, 4 steps) to 6.9 min (90 atoms, 18 k-points, 5 steps) on 16 vCPUs (Intel Xeon), summing to 22 min.", "r²SCAN single point, 11 runs: from 33 s (30 atoms, 486 k-points) to 14 min (90 atoms, 45 k-points, cell with vacuum) on 16 vCPUs (Intel Xeon), summing to 43 min.", "Together these used 20 vCPU-hours.", "These runs were for 7 cuts of its faces together."]}}